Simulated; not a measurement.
{"material": "amorphous Mg₂Ta₂O₇ on monolayer WS₂", "family": "amorphous insulators on monolayer channels", "design": {"channel": "WS2", "host": "Ta", "guest": "Mg", "share": 0.5, "nitrogen": 0}, "what": "one cell of amorphous Mg₂Ta₂O₇", "formula": "Mg20Ta20O70", "method": "Quenched from the melt with the learned potential PET-MAD, which also gave the vibrations, and relaxed with its cell in r²SCAN (our DFT code). The gap with vibrations is from one snapshot, so its difference from the gap at rest is noisy. A gap is at Γ. It passes over one filled level for every 20 anions, and up to as many empty ones that are spread over fewer than ten atoms. The optical permittivity is from r²SCAN in VASP.", "check_against_measurements": {"summary": "This method failed its check, against 20 barriers for holes by photoemission on MoS₂ and WS₂ of one or more layers. A change of insulator was 1.31 eV off (root mean square), where 0.5 was allowed and predicting no change gives 1.28. The values were 1.0 eV off, and the worst, one each of TiO₂ and ZnO, 2.5 eV. Three changes of channel on silica were 0.95 eV off, against 0.57. Six conduction edges by internal photoemission were from 0.4 eV too low to 1.4 eV too high. These figures are from before hydrogen was tethered to the anions in the melt. The channel's gap, which the barrier for electrons subtracts, is unchecked, as are the density, the permittivity and the bonds.", "properties": {}}, "caveats": ["By our own rule, a cell is partly crystallised if its cations' strongest Bragg peak is over half a perfect crystal's. Glassy ones have 0.15 to 0.4 of it, and some lie between.", "The hybrid's gaps of these glasses can miss those of real films by about 2 eV either way. Silica's is 9.9 eV against a measured 8.9 (Afanas'ev and Stesmans, 2000)."], "quench_ps": 14.1, "partly_crystallised": false, "density_g_cm3": 6.104, "optical_permittivity_zz": 3.459, "gap_ev": {"r2scan": 4.539, "hse06": 5.657, "dielectric_dependent_pbe0": 6.804, "dielectric_dependent_pbe0_with_vibrations": 6.489}, "cations": {"Mg": {"anions_around": 4.9, "median_bond_angstrom": 2.038}, "Ta": {"anions_around": 5.8, "median_bond_angstrom": 1.955}}, "largest_force_left_ev_angstrom": 0.041, "structure_from_learned_potential": {"lattice_angstrom": [[11.336, 0.0, 0.0], [0.0, 11.336, 0.0], [0.0, 0.0, 11.336]], "sites_fractional": [["Mg", 0.6823, 0.4941, 0.4069], ["O", 0.7576, 0.5203, 0.2479], ["O", 0.1646, 0.4372, 0.2372], ["Mg", 0.0017, 0.6541, 0.7709], ["O", 0.0599, 0.1137, 0.1354], ["O", 0.9743, 0.132, 0.8974], ["O", 0.8728, 0.9614, 0.72], ["Ta", 0.3409, 0.4224, 0.0564], ["O", 0.5489, 0.7906, 0.3313], ["O", 0.6662, 0.2385, 0.5616], ["O", 0.6083, 0.6787, 0.1181], ["O", 0.0574, 0.6381, 0.0749], ["O", 0.4712, 0.9135, 0.9906], ["O", 0.875, 0.8445, 0.2989], ["Ta", 0.8455, 0.9544, 0.4142], ["Mg", 0.2961, 0.9904, 0.658], ["Ta", 0.184, 0.0084, 0.1732], ["O", 0.3478, 0.0245, 0.1962], ["Mg", 0.8507, 0.6674, 0.2793], ["Ta", 0.1339, 0.7983, 0.4261], ["O", 0.6652, 0.4639, 0.7972], ["Mg", 0.4106, 0.068, 0.932], ["Mg", 0.1788, 0.8259, 0.84], ["O", 0.4016, 0.5678, 0.6298], ["Ta", 0.6168, 0.1878, 0.3967], ["O", 0.0844, 0.3202, 0.0346], ["O", 0.1225, 0.8682, 0.1014], ["O", 0.7498, 0.8831, 0.5226], ["O", 0.9912, 0.4989, 0.8491], ["Ta", 0.0427, 0.4837, 0.0026], ["Ta", 0.443, 0.4274, 0.5039], ["O", 0.2, 0.2261, 0.7835], ["O", 0.6189, 0.7456, 0.6532], ["O", 0.7568, 0.6501, 0.4456], ["Mg", 0.6276, 0.7632, 0.4817], ["Mg", 0.5584, 0.5932, 0.7222], ["O", 0.5227, 0.1761, 0.0019], ["Ta", 0.8997, 0.6176, 0.5349], ["O", 0.6371, 0.9566, 0.1374], ["O", 0.7106, 0.3264, 0.3454], ["O", 0.6225, 0.2423, 0.7742], ["Ta", 0.1309, 0.1098, 0.8695], ["Mg", 0.9868, 0.3972, 0.6864], ["O", 0.9706, 0.5829, 0.3877], ["O", 0.3761, 0.7551, 0.1872], ["Mg", 0.2188, 0.7045, 0.1252], ["Mg", 0.38, 0.1929, 0.2599], ["Ta", 0.6483, 0.1122, 0.0866], ["Ta", 0.4986, 0.6578, 0.2396], ["O", 0.8367, 0.7042, 0.0897], ["Mg", 0.8217, 0.1143, 0.7966], ["O", 0.1512, 0.7086, 0.2869], ["O", 0.8949, 0.4571, 0.0785], ["Ta", 0.2336, 0.5761, 0.6408], ["Ta", 0.2302, 0.2908, 0.6207], ["Mg", 0.0166, 0.9336, 0.6311], ["O", 0.416, 0.0874, 0.7542], ["Ta", 0.5503, 0.1298, 0.6671], ["O", 0.9577, 0.3118, 0.2517], ["O", 0.4677, 0.3038, 0.39], ["O", 0.7459, 0.0992, 0.9544], ["O", 0.2369, 0.0553, 0.9853], ["O", 0.2659, 0.4329, 0.4972], ["O", 0.6475, 0.0061, 0.708], ["O", 0.504, 0.6583, 0.8706], ["O", 0.197, 0.1726, 0.3034], ["O", 0.554, 0.1536, 0.2436], ["O", 0.9789, 0.0267, 0.4829], ["O", 0.2118, 0.6613, 0.4909], ["O", 0.7428, 0.0774, 0.3702], ["O", 0.4141, 0.5207, 0.1643], ["O", 0.0096, 0.7873, 0.8841], ["Ta", 0.9731, 0.7948, 0.0428], ["O", 0.6013, 0.4598, 0.5676], ["O", 0.5193, 0.0888, 0.5015], ["Ta", 0.1143, 0.2868, 0.2009], ["Ta", 0.7435, 0.8453, 0.7194], ["O", 0.1933, 0.9064, 0.5416], ["O", 0.7871, 0.1884, 0.1573], ["O", 0.7193, 0.8196, 0.875], ["O", 0.1454, 0.9427, 0.3223], ["O", 0.8535, 0.2837, 0.732], ["O", 0.2166, 0.5077, 0.9919], ["O", 0.3476, 0.8598, 0.7662], ["O", 0.5086, 0.5504, 0.3799], ["O", 0.8845, 0.9291, 0.058], ["O", 0.1356, 0.9824, 0.763], ["O", 0.077, 0.2974, 0.5728], ["Mg", 0.594, 0.3361, 0.9221], ["Mg", 0.7314, 0.5605, 0.0727], ["O", 0.8326, 0.467, 0.5887], ["O", 0.0401, 0.5576, 0.6184], ["O", 0.2082, 0.4356, 0.723], ["O", 0.8605, 0.7134, 0.6818], ["Mg", 0.4747, 0.9054, 0.1841], ["O", 0.4386, 0.3987, 0.9351], ["Mg", 0.1416, 0.5449, 0.3659], ["Mg", 0.7102, 0.8276, 0.0486], ["Ta", 0.7183, 0.3643, 0.6771], ["Mg", 0.1436, 0.0784, 0.4442], ["O", 0.4185, 0.308, 0.6202], ["O", 0.2727, 0.7494, 0.9648], ["O", 0.1754, 0.6888, 0.742], ["O", 0.989, 0.7864, 0.5085], ["Mg", 0.9029, 0.0993, 0.0529], ["O", 0.2538, 0.135, 0.5642], ["O", 0.3005, 0.277, 0.1287], ["Ta", 0.7985, 0.3593, 0.1949], ["Ta", 0.4156, 0.7887, 0.8971], ["O", 0.6837, 0.3816, 0.0701]]}, "structure_after_r2scan": {"lattice_angstrom": [[11.468, -0.154, 0.279], [-0.154, 11.113, -0.539], [0.279, -0.539, 11.188]], "sites_fractional": [["Mg", 0.6969, 0.4889, 0.4112], ["O", 0.7873, 0.5056, 0.2408], ["O", 0.1391, 0.437, 0.2152], ["Mg", 0.0043, 0.6564, 0.7888], ["O", 0.0514, 0.1226, 0.0861], ["O", 0.9652, 0.1653, 0.8851], ["O", 0.8628, 0.99, 0.7132], ["Ta", 0.3021, 0.4085, 0.0798], ["O", 0.5572, 0.7872, 0.3354], ["O", 0.6679, 0.2329, 0.559], ["O", 0.5921, 0.6281, 0.11], ["O", 0.989, 0.6158, 0.1188], ["O", 0.4941, 0.0056, 0.9317], ["O", 0.8956, 0.8201, 0.2604], ["Ta", 0.8659, 0.9337, 0.4023], ["Mg", 0.2851, 0.991, 0.6672], ["Ta", 0.187, 0.0228, 0.1755], ["O", 0.345, 0.0218, 0.2017], ["Mg", 0.9074, 0.6367, 0.2861], ["Ta", 0.1387, 0.8091, 0.4238], ["O", 0.6432, 0.4768, 0.8039], ["Mg", 0.3965, 0.1542, 0.9299], ["Mg", 0.1756, 0.8407, 0.8684], ["O", 0.3991, 0.5806, 0.6356], ["Ta", 0.6361, 0.1613, 0.3864], ["O", 0.1446, 0.3224, 0.0116], ["O", 0.1106, 0.8774, 0.1209], ["O", 0.7584, 0.879, 0.5081], ["O", 0.0019, 0.4992, 0.8699], ["Ta", 0.0521, 0.4858, 0.0203], ["Ta", 0.444, 0.4268, 0.4844], ["O", 0.2206, 0.2231, 0.8082], ["O", 0.6366, 0.7359, 0.6443], ["O", 0.7817, 0.6453, 0.4375], ["Mg", 0.6409, 0.7466, 0.472], ["Mg", 0.5514, 0.6051, 0.7219], ["O", 0.5185, 0.1994, 0.0592], ["Ta", 0.9108, 0.6132, 0.5372], ["O", 0.5922, 0.9039, 0.0915], ["O", 0.7026, 0.316, 0.3387], ["O", 0.6243, 0.2443, 0.7768], ["Ta", 0.121, 0.1362, 0.9105], ["Mg", 0.0095, 0.3895, 0.6906], ["O", 0.9981, 0.5547, 0.4001], ["O", 0.3848, 0.7571, 0.1993], ["Mg", 0.2329, 0.7249, 0.1223], ["Mg", 0.4242, 0.1934, 0.2232], ["Ta", 0.6209, 0.067, 0.0525], ["Ta", 0.4917, 0.6482, 0.243], ["O", 0.8052, 0.6996, 0.0345], ["Mg", 0.8198, 0.1507, 0.7884], ["O", 0.1632, 0.7002, 0.283], ["O", 0.9446, 0.3606, 0.0843], ["Ta", 0.2355, 0.5852, 0.6353], ["Ta", 0.2505, 0.2666, 0.6502], ["Mg", 0.0168, 0.95, 0.6529], ["O", 0.4095, 0.1137, 0.7405], ["Ta", 0.5553, 0.1219, 0.66], ["O", 0.9339, 0.2882, 0.2814], ["O", 0.4785, 0.2899, 0.3763], ["O", 0.7294, 0.0917, 0.9294], ["O", 0.2453, 0.0695, 0.9989], ["O", 0.2843, 0.455, 0.4624], ["O", 0.6304, 0.9906, 0.6974], ["O", 0.5189, 0.7129, 0.8777], ["O", 0.1313, 0.1613, 0.2915], ["O", 0.5618, 0.0869, 0.2488], ["O", 0.9758, 0.0246, 0.4889], ["O", 0.2109, 0.6735, 0.4967], ["O", 0.7683, 0.0615, 0.3636], ["O", 0.3804, 0.5108, 0.1944], ["O", 0.021, 0.777, 0.9238], ["Ta", 0.9355, 0.8013, 0.0725], ["O", 0.5966, 0.4592, 0.5669], ["O", 0.5313, 0.0728, 0.4905], ["Ta", 0.0739, 0.2799, 0.1918], ["Ta", 0.751, 0.8547, 0.7098], ["O", 0.1684, 0.899, 0.574], ["O", 0.7551, 0.1668, 0.1422], ["O", 0.7242, 0.8376, 0.8642], ["O", 0.1651, 0.9497, 0.3382], ["O", 0.8493, 0.3127, 0.7239], ["O", 0.2123, 0.5488, 0.0257], ["O", 0.3529, 0.8675, 0.7549], ["O", 0.5282, 0.5516, 0.3805], ["O", 0.8699, 0.9429, 0.0633], ["O", 0.1261, 0.9934, 0.7992], ["O", 0.0983, 0.2629, 0.5851], ["Mg", 0.5871, 0.3497, 0.9338], ["Mg", 0.7409, 0.551, 0.0848], ["O", 0.8174, 0.4756, 0.5785], ["O", 0.0343, 0.5539, 0.6321], ["O", 0.2048, 0.4357, 0.704], ["O", 0.8892, 0.7389, 0.6803], ["Mg", 0.4813, 0.9129, 0.2376], ["O", 0.4084, 0.357, 0.9565], ["Mg", 0.172, 0.5438, 0.3594], ["Mg", 0.6511, 0.7584, 0.9964], ["Ta", 0.7092, 0.3766, 0.6742], ["Mg", 0.1232, 0.1144, 0.4589], ["O", 0.408, 0.3223, 0.6121], ["O", 0.2972, 0.8118, 0.9828], ["O", 0.1812, 0.6926, 0.7583], ["O", 0.9785, 0.7872, 0.4658], ["Mg", 0.8784, 0.102, 0.0228], ["O", 0.2648, 0.118, 0.5546], ["O", 0.2893, 0.2684, 0.1618], ["Ta", 0.7964, 0.3335, 0.1863], ["Ta", 0.4285, 0.8493, 0.8904], ["O", 0.7106, 0.3791, 0.0517]]}, "run_times": ["r²SCAN and HSE06 on the channel in our DFT code, 2 runs (3 to 12 atoms): 22 to 28 s each on 16 vCPUs (AMD EPYC, Intel Xeon).", "melt, quench and vibrations of the glass with PET-MAD, 6 runs (110 atoms): 1,496 to 3,610 s each on 4 vCPUs (AMD EPYC).", "r²SCAN relaxation of the glass in our DFT code, 6 runs (110 atoms): 138 to 618 s each on 16 vCPUs (AMD EPYC, Intel Xeon).", "levels of the glass in our DFT code, once with HSE06 and twice with dielectric-dependent PBE0, 6 runs (110 atoms): 251 to 332 s each on 16 vCPUs (AMD EPYC).", "melt and quench of the film with PET-MAD, 16 runs (133 atoms): 2,240 to 2,686 s each on 4 vCPUs (AMD EPYC).", "relaxation of the sheet on the film with PET-MAD and D3, 16 runs (169 atoms): 433 to 660 s each on 4 vCPUs (AMD EPYC).", "r²SCAN+rVV10 relaxation of the stack in our DFT code, 16 runs (169 atoms): 65 to 116 s each on 16 vCPUs (AMD EPYC, Intel Xeon)."]}